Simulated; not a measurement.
{"formula": "Ta2O5", "space_group": "C2/c", "property": "point defect", "of": {"defect": "interstitial Ag"}, "method": {"name": "r²SCAN supercell at one k-point, searched from several starting structures in PBEsol, relaxed in VASP, given its energies by single points in our DFT code, corrected for its size, and set against HSE06's band edges, with VASP's changes of energy in a larger supercell of 168 atoms", "program": "VASP 6.6.1 for the supercells' structures, with our DFT code for their energies, our DFT code for the band edges and the permittivity, and pydefect 0.10.1 for the correction", "known_error": "Twenty-nine levels of Ti to Cu, nearly all in tetrahedral semiconductors, were 0.2 eV from measured ones on average, but both in gaps of over 3.5 eV were 0.8 too high; formation energies were 0.5 eV off for Schottky and Frenkel pairs, nearly all in halides, and a like calculation of neutral oxygen vacancies was 0.8 eV off; those tests had no larger supercell and no 4d or 5d guest. All those tests but the oxygen vacancies' had VASP's energies for the supercells, and not our DFT code's. The cells weren't relaxed again in our DFT code, which would usually change the energies only slightly. A capture's relaxation and emission peak are more sensitive to that."}, "notes": ["Charges from +3 to −1 were calculated, in a supercell of 70 atoms whose images lie 9.7 Å apart. There, at one mean-value k-point, away from Γ, VASP relaxed 33 defect structures with PBEsol, and then, with r²SCAN, the best at each charge that the defect held. A relaxation stops, often at its first step in the second functional, once it is predicted to gain under 4 meV more in the first or 8 meV in the second, and that gain is counted. One that runs out of steps may have up to 50 meV left. The size correction (after Kumagai and Oba) uses a static permittivity of 20 to 47 by axis.", "The remaining notes are on the crystal's structure and ground state.", "In a wide-gap oxide of Ti, V, Nb, Ta, Mo or W, the gap in r²SCAN is typically 0 to 15% below the measured edge of absorption, by our tests."], "caution": "Some of these results are doubtful; see the notes after them.", "values": {"host_band_gap_eV": 4.69, "stable_charges": [3, 2, 1, 0], "further_charges_may_be_stable": true, "transition_levels": [{"charges": "+3/+2", "above_valence_band_eV": 1.16, "below_conduction_band_eV": 3.53}, {"charges": "+2/+1", "above_valence_band_eV": 1.38, "below_conduction_band_eV": 3.31}, {"charges": "+1/0", "above_valence_band_eV": 4.66, "below_conduction_band_eV": 0.03, "kind": "shallow donor"}], "formation_energy_with_fermi_level_at_valence_band_top_eV": {"+3": -3.3, "+2": -2.14, "+1": -0.76, "0": 3.9}, "formation_energy_with_fermi_level_in_mid_gap_eV": 1.59, "growth_for_these_energies": {"favours_the_defect": "most", "chemical_potentials_from_elements_at_0_K_eV": {"Ag": 0.0}, "in_equilibrium_with": ["elemental Ag"]}, "unpaired_electrons": {"+3": null, "+2": 1, "+1": 0}, "capture_of_a_carrier": {"charge_before": 2, "captures": "electron", "zero_phonon_line_eV": 3.31, "relaxation_energy_eV": 1.24, "mean_phonon_energy_meV": null, "huang_rhys_factor": null, "classical_barrier_to_nonradiative_capture_eV": null, "emission_peak_if_radiative_eV": 2.07, "emission_width_at_300_K_eV": 0.69}}, "structure": {"cell": {"a": 12.82, "b": 4.867, "c": 5.534, "beta": 103.83}, "sites": [["Ta", "8f", 0.1403, 0.2463, 0.2653], ["O", "4e", 0, 0.1032, 0.25], ["O", "8f", 0.1103, 0.4452, 0.975], ["O", "8f", 0.2049, 0.0707, 0.6276]], "relaxed_in": "r²SCAN", "starting_structure": "a calculated one from the Open Quantum Materials Database"}, "ground_state": {"method": "r²SCAN", "program": "our DFT code", "energy_above_hull_meV_per_atom": 0, "magnetic_order": "none"}, "notes_on_the_results": {"notes": ["Aligned by the mean electrostatic potential, HSE06's valence-band top lies 0.72 eV below r²SCAN's, and its conduction-band bottom 0.33 eV above r²SCAN's, whose gap is 3.64 eV with the supercell's settings. These values leave out spin–orbit coupling, which narrows the ground state's gap by 0.04 eV. Unless it is said below, a deep level stays put while those edges move, so its depth changes by that edge's shift.", "The formation energies and levels are from single points in our DFT code with r²SCAN, at the same k-point, on the structures that VASP relaxed: the perfect cell's and the defect's at charges of +3, +2 and +1. The elements' energies are our DFT code's too, as the chemical potentials are. The structures, the spins, the orbitals that decide which states count, the band masses, the changes in the larger supercell and the relaxation that follows a capture are VASP's. So are r²SCAN's own gap and band edges above.", "With r²SCAN, VASP also relaxed the states that are stable or nearly so in a larger supercell, of 168 atoms whose images lie 12.8 Å apart, and corrected them likewise. That changed their energies by +0.06 eV at +3, −0.05 eV at +2 and −0.05 eV at +1. The results include those changes, while the structures, the relaxation that follows a capture and any other state's energy are the first cell's. Counting from the valence-band top, the first cell alone gave (+3/+2) at 1.27 eV; (+2/+1) at 1.39 eV; (+1/0) shallow, about 0.03 eV from the conduction-band bottom by a hydrogen-like model. A still larger cell might move (+3/+2) by up to as much again, either way.", "The level (+1/0) is shallow: no deeper state of its electron was found by a search that began in PBEsol, and a hydrogen-like model with a calculated band mass of 2 free-electron masses binds it by roughly 0.03 eV.", "At a charge of +1, it has 3 O at 2.08 to 2.14 Å. At a charge of +2, with one unpaired electron and 60% of the atoms' spin on one Ag and one O, it has 5 O at 2.05 to 2.31 Å. At a charge of +3, with two unpaired electrons and 35% of the atoms' spin on one Ag, it has 6 O at 2.07 to 2.26 Å.", "At a charge of +2 the defect can capture an electron from the conduction-band bottom, which frees 3.31 eV. The atoms then move, and give 1.24 eV to phonons, so the emission peaks at 2.07 eV. Of that relaxation, 0.33 eV is the correction for the cell's size, mostly for the ions' polarisation beyond it. The motion and its forces are only those within the cell. By the forces that set off that motion, the phonons' mean energy is 53 meV, and so the Huang–Rhys factor is 23. That makes the band 0.60 eV wide at half its height in the cold, and 0.69 eV at 300 K. The two states' parabolas cross 0.87 eV up, which is the classical barrier to capture without light. Any error in HSE06's gap passes into these energies. The atoms' path between the two charges isn't known, so the phonons' energy, the Huang–Rhys factor and the barrier can't be trusted. This isn't the light of a transition within Ag's own d or f shells, which wasn't calculated. In our tests in GaN, this method's emission peaks were 0.15 to 0.9 eV too low.", "Where Ag has a partly filled d or f shell, its levels are less sure, since r²SCAN misplaces such a shell. The spin isn't settled, since in the first supercell, with no unpaired electrons the charge of +3 lies only about 0.01 eV higher than with two.", "With the Fermi level less than 1.10 eV above the valence-band top its energy is below zero, so it would form until it had pushed the Fermi level back.", "The charge +2 is stable by only 0.11 eV, which is within this method's error, so it may not be stable at all. No charge more positive than +3 was calculated, though it may reach one, so a level may be missing, and the formation energy too high. Each charge's spin was chosen at a k-point that splits degenerate levels, and in PBEsol unless another came close there, so a higher one may be the true one. Only its likeliest places were calculated, so a lower one may have been missed. Only the nearest neighbours are listed, so longer bonds may be left out. In such a compound of Ta, HSE06's gap may be too wide as well as too narrow, and the levels' depths err with it. The edges' error also passes into the formation energies of charged states, and of those with a shallow or localised carrier.", "The functionals r²SCAN and HSE06 agree that this defect can turn positive (a donor level), and that it is stable at a charge of +3, +2, +1 and 0. A level counts here however deep it is, and needn't dope the crystal. Further charges may be stable in each. Of the levels that can be compared, (+3/+2) differs most: r²SCAN and HSE06 put it 25% and 19% of the way up their gaps, and differ by 6% of the gap. Levels that aren't settled in HSE06 are left out of this comparison, and the functionals may differ more on those. These results aren't independent: the hybrid starts from r²SCAN's structures and spins and tries no other charge, and r²SCAN takes HSE06's band edges. The defect wasn't calculated in DD-RSH-CAM. The programs differ too, since r²SCAN's energies are our DFT code's and a hybrid's are VASP's, which can account for part of any disagreement. In r²SCAN, the two programs put this defect's levels up to 0.01 eV apart, or 0.3% of the gap."]}, "run_times": {"this_property": ["Our DFT code, r²SCAN single point, 5 runs: from 4 s (14 atoms, 60 k-points) to 2.9 min (71 atoms, 1 k-point, spin-polarised, charged cell) on 4 vCPUs, summing to 5.2 min.", "Our DFT code, HSE06 single point with band energies (14 atoms, 36 k-points, bands at 7 k-points): 61 s on 16 vCPUs (AMD EPYC).", "Our DFT code, r²SCAN single point with band energies (14 atoms, 120 k-points, bands at 4 k-points): 8 s on 4 vCPUs (AMD EPYC).", "Our DFT code, r²SCAN DFPT Γ-point phonons, permittivity and Born charges with their ground state (14 atoms, 60 k-points, further k-points of its own for the field's response): 23 s on 16 vCPUs (AMD EPYC).", "pydefect, finite-size charge corrections, 45 runs: 1 to 4 s each on 4 vCPUs (AMD EPYC), summing to 1.7 min.", "Its runs, timed or not, include those on the perfect crystal, and any on an element, but not those behind its hull of competing phases."]}}